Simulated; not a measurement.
{"formula": "Cs2NaFeCl6", "space_group": "Fm-3m", "property": "the electronic and static permittivities, Born charges and optical vibrations at Γ", "method": {"name": "the dielectric response, starting from the crystal as relaxed in PBEsol", "program": "our DFT code", "run_in": "PBEsol", "as_run": ["Our DFT code calculated the response to a field and the vibrations at Γ by perturbation theory in PBEsol, for the relaxed crystal, in its magnetic order and averaged over that order's domains."], "by_quantity": ["birefringence: PBEsol, of the electrons alone, at long wavelengths; in size", "refractive index: PBEsol, of the electrons alone, at long wavelengths"], "in_general": "Perturbation theory gives the electronic permittivity and, except in most magnets, the Born charges. Where it can't take the ground state's functional, another stands in. Harmonic vibrations give the ions' part. Against measurements, r²SCAN's electronic permittivity was typically 5% off (HSE06's 2%), at worst 31% high or 66% low, and the top frequency 3%. Across 120 crystals, r²SCAN's static permittivity was typically 4% off below 20, and 21% above. Our DFT code gives the electrons' response and force constants. A repeat uses VASP. Our own scripts take slopes where runs give only forces or Berry phases, impose symmetry and sum rules, find the modes, and apply Gonze and Lee's formulas.", "caveats": ["In our tests r²SCAN's ε∞ was 7% above measurement in GaAs, but 29% in Cu₂O, whose band edge has d states."]}, "notes": ["Our DFT code calculated the response to a field and the vibrations at Γ by perturbation theory in PBEsol, for the relaxed crystal, in its magnetic order and averaged over that order's domains."], "caution": "Some of these results are doubtful; see the notes after them.", "values": {"electronic_permittivity": 3.7, "static_permittivity": 9.8, "refractive_index": 1.924, "birefringence": 0, "lowest_optical_vibration_at_Γ_in_cm⁻¹": 48, "highest_vibration_at_Γ_without_the_longitudinal_shift_in_cm⁻¹": 284, "highest_vibration_at_Γ_with_the_longitudinal_shift_in_cm⁻¹": 286}, "structure": {"cell": {"a": 10.26}, "sites": [["Cs", "8c", 0.25, 0.25, 0.25], ["Na", "4a", 0, 0, 0], ["Fe", "4b", 0.5, 0.5, 0.5], ["Cl", "24e", 0.2682, 0, 0]], "relaxed_in": "PBEsol", "starting_structure": "a measured one from the Crystallography Open Database"}, "notes_on_the_results": {"notes": ["Electronic permittivity ε∞, with the ions held: 3.70. Well below the gap and above the vibrations, the mean gives a refractive index of 1.924. In PBEsol, whose gaps are usually too narrow, the least direct gap is only 0.70 eV, so the index and the figures that follow from it may be too large. In our tests r²SCAN's ε∞ was 7% above measurement in GaAs, but 29% in Cu₂O, whose band edge has d states.", "Born charges in e, as means over directions: Cs +1.34, Na +1.51, Fe +3.43, Cl −1.27 (principal values −2.10, −0.86 and −0.86).", "Static permittivity, with the ions free and the cell held: 9.81. Of the 6.11 that the ions add to the mean, 3.17 comes from the vibration at 123 cm⁻¹ (kinetic energy 44% Na, 43% Cl and 13% Fe), 1.80 from that at 62 cm⁻¹ (52% Cs, 31% Cl and 12% Fe) and 1.14 from that at 242 cm⁻¹ (67% Cl and 33% Fe). The polar vibrations' mean frequency, weighted by what each adds and taken over inverse squares, is 94 cm⁻¹.", "Optical vibrations at Γ, without the longitudinal shift, in cm⁻¹: 48 (×3), 49 (×3), 62* (×3), 99 (×3), 123* (×3), 152 (×3), 168 (×2), 187* (×3), 242* (×3), 284. Those marked * are infrared-active. The lowest one's kinetic energy is 100% Cl, and the highest one's 100% Cl. With the field that a long polar wave brings, the highest frequency in any direction is 286 cm⁻¹, and that vibration's kinetic energy is 58% Cl and 38% Fe."], "on_the_method": {"caveats": ["In PBEsol, whose gaps are usually too narrow, the least direct gap is only 0.70 eV, so the index and the figures that follow from it may be too large."]}}, "run_times": {"this_calculation": ["Our DFT code, PBEsol DFPT Γ-point phonons, permittivity and Born charges with their ground state (20 atoms, 72 k-points, 96-point k-mesh for the field's response in a reduced basis, spin-polarised): 22 min on 16 vCPUs (AMD EPYC)."]}}